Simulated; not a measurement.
{"formula": "U3Ni4P4", "space_group": "Immm", "property": "Bader charges", "method": {"name": "r²SCAN, with Bader's analysis of the density", "program": "our DFT code", "known_error": "In our tests on over 100 crystals, our DFT code's and VASP's mean charges of an element differed by 0.01 e in the median, and by about 0.3 e at most, in perchlorates, where our DFT code's match a calculation with all the electrons."}, "notes": ["Sites are numbered by element in the order of the structure's list, and are given only where an element's atoms differ by 0.05 e or more.", "A Bader charge is not an oxidation state: in a salt it's usually smaller, and in an alloy it also counts how the atoms share the space.", "Our own script averages the atoms' charges, and gives any maximum of the density on a bond between two like atoms of a non-metal or metalloid to those atoms.", "Electrons between the atoms, as in an electride, count as an atom's unless the density has a maximum there.", "The values leave out spin–orbit coupling.", "The remaining notes are on the crystal's structure and ground state.", "A partly filled 5f shell has several states in r²SCAN, and a calculation can end in one that is up to 0.1 eV per atom above the lowest, with another gap and another ranking of the magnetic orders. In our tests, r²SCAN's volumes for metals with moments on uranium ran from 4% too small to 7% too large.", "DFT can miss strong correlation in the 5f bands of uranium, so the real states at the Fermi level may be quite different.", "r²SCAN can give a metal moments that are too large, or that the real one lacks, and can choose the wrong order."], "caution": "The crystal's structure or ground state is in some doubt; see the notes after the results.", "structure": {"cell": {"a": 3.927, "b": 3.961, "c": 22.409}, "sites": [["U", "2a", 0, 0, 0], ["U", "4j", 0.5, 0, 0.1495], ["Ni", "4i", 0, 0, 0.2493], ["Ni", "4j", 0.5, 0, 0.4044], ["P", "4i", 0, 0, 0.4475], ["P", "4j", 0.5, 0, 0.3044]], "relaxed_in": "r²SCAN", "starting_structure": "a calculated one from the Alexandria database"}, "values": {"mean_charges_e": {"U": 1.57, "Ni": -0.24, "P": -0.94}, "charges_of_unlike_sites_e": {"U1": 1.52, "U2": 1.6, "Ni1": -0.06, "Ni2": -0.41, "P1": -0.98, "P2": -0.9}, "mean_basin_volumes_Å3": {"U": 19.6, "Ni": 12.3, "P": 16.6}}, "ground_state": {"method": "r²SCAN", "program": "our DFT code", "energy_above_hull_meV_per_atom": 22, "magnetic_order": "antiferromagnetic", "kind_of_order_is_decided_in_this_method": false}, "notes_on_the_results": {"notes": ["The remaining notes are on the crystal's structure and ground state.", "The ground state's moments on uranium are the spins alone, without the orbital moments that spin–orbit coupling brings. The real moments on uranium, and their order, may be quite different, and in many such metals they vanish.", "The magnetic order is undecided, since the lowest states are too close to rank with confidence.", "In its magnetic order, a distortion strains the crystal by up to 0.7% and shifts atoms by up to 0.02 Å, which is averaged out in the structure that is given."]}, "run_times": {"this_property": ["Our DFT code, r²SCAN single point with Bader charges (22 atoms, 400 k-points, spin-polarised): 20 min on 16 vCPUs (Intel Xeon)."]}}